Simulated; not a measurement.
{"formula": "K2BaBr6", "space_group": "P-1", "property": "band gap", "method": {"name": "HSE06, without phonons or spin–orbit coupling, but for the values that name the coupling", "program": "dft", "known_error": "In our tests on 150 semiconductors to which it gave 1 to 4 eV, HSE06 missed the measured gap by 0.3 eV on average, and was up to about 1 eV too narrow in ionic ones."}, "notes": ["Coordinates of k are in the reciprocal axes of the conventional cell."], "structure": {"cell": {"a": 4.681, "b": 7.977, "c": 8.991, "alpha": 69, "beta": 82.82, "gamma": 76.11}, "sites": [["K", "2i", 0.23, 0.6152, 0.7102], ["Ba", "1a", 0, 0, 0], ["Br", "2i", 0.1631, 0.6634, 0.3223], ["Br", "2i", 0.3036, 0.1009, 0.5511], ["Br", "2i", 0.3601, 0.2557, 0.0701]], "relaxed_in": "r²SCAN+rVV10", "starting_structure": "a calculated one from the Alexandria database"}, "values": {"band_gap_eV": 3.07, "gap_type": "direct", "valence_top_at": "zone-boundary point k = (0, 0.5, 0)", "conduction_bottom_at": "zone-boundary point k = (0, 0.5, 0)", "least_direct_gap_eV": 3.07, "band_gap_with_spin_orbit_eV": 3.02}, "ground_state": {"method": "r²SCAN+rVV10", "program": "dft", "energy_above_hull_meV_per_atom": 41, "band_gap_eV": 2.36, "magnetic_order": "none"}, "notes_on_the_results": {"notes": ["The conduction bands are as low at a point near k = (−0.03, 0.37, 0.21), to within 0.01 eV.", "The gap with spin–orbit coupling is HSE06's, less the 0.05 eV that the coupling takes from the gap in r²SCAN on this structure."]}, "run_times": {"this_property": ["HSE06 single point with band energies (9 atoms, 40 k-points, bands at 10 k-points): 21 s on 16 vCPUs (AMD EPYC).", "r²SCAN single point, 2 runs (9 atoms): 13 s (36 k-points) and 13 s (140 k-points) on 4 vCPUs (Intel Xeon).", "r²SCAN single point with band energies, 2 runs (9 atoms, 36 k-points): 10 s (bands at 60 k-points) and 55 s (bands at 148 k-points) on 4 vCPUs (AMD EPYC).", "r²SCAN+SOC single point with band energies (9 atoms, 36 k-points, with a search for the band edges over many further k-points): 16 s on 16 vCPUs (AMD EPYC).", "Together these used 16 vCPU-minutes.", "Of these, the runs added for a study of the band edges with spin–orbit coupling (methods run: r²SCAN, r²SCAN+SOC) used 10 vCPU-minutes.", "A calculation may also rest on runs that weren't added for it."]}}